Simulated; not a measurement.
{"formula": "GaPO3S", "space_group": "P1", "property": "phonon spectrum", "method": {"name": "harmonic phonons by finite displacements in r²SCAN", "program": "The DFT code for the forces and phonopy 4.13 for the dynamical matrices, with our own scripts for the force constants, their interpolation and the sums", "known_error": "In our tests of r²SCAN on insulators without moments, the highest optical frequency at Γ, without any longitudinal shift, was typically 1.3% from the measured one (91 crystals) and the entropy at 298 K 1.2% (62), with nine in ten within about 6 and 4%, but one soft polar mode was 30% too low. Those tests had phonopy's usual interpolation, and not this one, which hasn't been tested against measurement. It's least sure for the softest sound waves, which it can make too stiff or too soft, and so for the displacements, above all in layers, chains or molecules."}, "notes": ["The force constants are from frozen waves at 20 distinct wavevectors, on a superlattice that is at least 14 Å across. One further wave was calculated apart, and the interpolation doesn't use it.", "The LO–TO splitting is from Born charges and ε∞ found by perturbation theory with r²SCAN.", "The optical frequencies at Γ are without the shift of the longitudinal modes.", "The sums over the modes are given whether or not the crystal survives to each temperature, and leave out anharmonicity and thermal expansion.", "An instability between the calculated wavevectors could be missed, as could a weak one to a uniform strain.", "The Debye temperature is that of a Debye spectrum with the same mean frequency, and can lie far from the usual one, which rests on the sound waves.", "Wavevectors q are in the reciprocal axes of the conventional cell.", "The remaining notes are on the crystal's structure and ground state.", "The gap in r²SCAN is typically 20 to 30% too narrow, by our tests."], "structure": {"cell": {"a": 4.85, "b": 5.02, "c": 5.343, "alpha": 113.94, "beta": 92.69, "gamma": 117.66}, "sites": [["Ga", "1a", 0, 0, 0], ["P", "1a", 0.7447, 0.4918, 0.2382], ["O", "1a", 0.4117, 0.2733, 0.2646], ["O", "1a", 0.7332, 0.7451, 0.1532], ["O", "1a", 0.8479, 0.2773, 0.0122], ["S", "1a", 0.1071, 0.7341, 0.6072]], "relaxed_in": "r²SCAN", "starting_structure": "a calculated one from the Open Quantum Materials Database"}, "values": {"has_imaginary_modes": false, "highest_frequency_cm-1": 1151, "optical_frequencies_at_gamma_cm-1": [99, 156, 223, 287, 298, 339, 345, 452, 466, 551, 608, 614, 1009, 1035, 1060], "highest_longitudinal_frequency_at_gamma_cm-1": 1148, "frequencies_at_zone_boundary_cm-1": {"q = (0, 1/2, 1/2)": [30, 52, 113, 157, 172, 208, 277, 292, 328, 380, 447, 466, 552, 613, 630, 1000, 1059, 1132], "q = (0, 1/2, 0)": [30, 88, 146, 164, 178, 206, 256, 300, 328, 387, 450, 466, 539, 619, 657, 1010, 1061, 1125], "q = (1/2, 0, 0)": [37, 60, 129, 148, 178, 213, 265, 304, 325, 361, 442, 478, 544, 613, 654, 1003, 1036, 1151], "q = (1/2, 1/2, 0)": [38, 51, 115, 166, 170, 211, 261, 295, 329, 387, 448, 458, 555, 608, 630, 1007, 1056, 1116], "q = (0, 0, 1/2)": [53, 79, 103, 139, 162, 213, 261, 291, 333, 403, 447, 462, 543, 614, 675, 1033, 1057, 1067], "q = (1/2, 0, 1/2)": [69, 93, 113, 151, 176, 201, 258, 294, 309, 420, 452, 457, 552, 615, 624, 1014, 1038, 1122], "q = (1/2, 1/2, 1/2)": [82, 91, 115, 145, 172, 209, 274, 282, 333, 378, 446, 471, 544, 604, 663, 1002, 1056, 1132]}, "dispersion_cm-1": {"(ζ, 0, 0)": {"ζ = 0": [0, 0, 0, 99, 161, 240, 289, 300, 340, 347, 460, 466, 551, 612, 650, 1012, 1035, 1138], "ζ = 1/8*": [23, 29, 48, 103, 164, 236, 286, 299, 339, 348, 454, 470, 551, 612, 652, 1011, 1035, 1138], "ζ = 1/4*": [36, 49, 93, 115, 171, 225, 279, 300, 335, 353, 447, 474, 550, 612, 654, 1007, 1036, 1142], "ζ = 3/8*": [38, 58, 122, 135, 178, 215, 270, 302, 328, 358, 443, 477, 547, 613, 654, 1004, 1036, 1148], "ζ = 1/2": [37, 60, 129, 148, 178, 213, 265, 304, 325, 361, 442, 478, 544, 613, 654, 1003, 1036, 1151]}, "(0, ζ, 0)": {"ζ = 0": [0, 0, 0, 99, 156, 242, 292, 321, 339, 345, 460, 477, 551, 611, 629, 1018, 1053, 1118], "ζ = 1/8*": [28, 34, 49, 104, 158, 239, 293, 310, 338, 355, 458, 475, 549, 612, 633, 1016, 1054, 1119], "ζ = 1/4": [39, 63, 94, 122, 164, 230, 285, 300, 334, 371, 454, 472, 545, 615, 643, 1014, 1057, 1121], "ζ = 3/8*": [35, 81, 131, 148, 173, 216, 266, 300, 330, 382, 451, 468, 541, 618, 653, 1011, 1059, 1124], "ζ = 1/2": [30, 88, 146, 164, 178, 206, 256, 300, 328, 387, 450, 466, 539, 619, 657, 1010, 1061, 1125]}, "(0, 0, ζ)": {"ζ = 0": [0, 0, 0, 100, 157, 234, 298, 303, 343, 357, 455, 477, 552, 614, 671, 1033, 1052, 1067], "ζ = 1/8*": [20, 29, 45, 102, 157, 233, 296, 299, 336, 368, 453, 477, 551, 613, 672, 1033, 1054, 1067], "ζ = 1/4*": [37, 54, 83, 107, 159, 227, 283, 296, 332, 384, 450, 474, 547, 613, 673, 1033, 1056, 1067], "ζ = 3/8*": [49, 72, 100, 127, 162, 218, 268, 293, 332, 397, 447, 467, 544, 614, 674, 1033, 1057, 1067], "ζ = 1/2": [53, 79, 103, 139, 162, 213, 261, 291, 333, 403, 447, 462, 543, 614, 675, 1033, 1057, 1067]}}, "density_of_states": {"bin_width_cm-1": 100, "percent_of_modes": [12, 16, 15, 12, 12, 6, 11, 0, 0, 0, 12, 5]}, "mean_frequency_cm-1": 441, "mean_frequency_by_element_cm-1": {"Ga": 228, "P": 594, "O": 518, "S": 273}, "debye_temperature_of_the_mean_frequency_K": 847, "widest_gap_cm-1": 316, "branch_groups": [{"branches": 5, "range_cm-1": [0, 181], "kinetic_energy_percent": {"O": 34, "Ga": 32, "S": 24}}, {"branches": 5, "range_cm-1": [192, 420], "kinetic_energy_percent": {"O": 50, "Ga": 20, "S": 19, "P": 11}}, {"branches": 2, "range_cm-1": [441, 483], "kinetic_energy_percent": {"O": 57, "S": 28}}, {"branches": 1, "range_cm-1": [539, 557], "kinetic_energy_percent": {"O": 50, "P": 27, "S": 15}}, {"branches": 2, "range_cm-1": [604, 684], "kinetic_energy_percent": {"O": 51, "P": 37}}, {"branches": 3, "range_cm-1": [1000, 1151], "kinetic_energy_percent": {"O": 72, "P": 28}}], "zero_point_energy_meV_per_atom": 82.1, "vibrational_free_energy_meV_per_atom": {"50 K": 82, "100 K": 80, "200 K": 70, "298 K": 53, "600 K": -31, "1000 K": -195}, "vibrational_entropy_J_per_K_mol_atoms": {"50 K": 2.0, "100 K": 5.8, "200 K": 13.2, "298 K": 19.4, "600 K": 33.2, "1000 K": 45.0}, "isochoric_heat_capacity_J_per_K_mol_atoms": {"50 K": 3.6, "100 K": 7.7, "200 K": 13.7, "298 K": 17.3, "600 K": 22.0, "1000 K": 23.7}, "isochoric_specific_heat_at_298_K_J_per_g_K": 0.573, "mean_on_site_force_constant_N_per_m": {"Ga": 322, "P": 869, "O": 361, "S": 199}, "rms_displacement_along_one_axis_at_298_K_Å": {"Ga": 0.1, "P": 0.094, "O": 0.117, "S": 0.139}, "rms_displacement_along_one_axis_at_0_K_Å": {"Ga": 0.043, "P": 0.044, "O": 0.061, "S": 0.06}, "rms_displacement_by_axis_at_298_K_Å": {"Ga": {"a": 0.094, "b": 0.099, "c": 0.105}, "P": {"a": 0.089, "b": 0.094, "c": 0.1}, "O": {"a": 0.11, "b": 0.11, "c": 0.119}, "S": {"a": 0.099, "b": 0.182, "c": 0.145}}}, "ground_state": {"method": "r²SCAN", "program": "dft", "energy_above_hull_meV_per_atom": 57, "magnetic_order": "none"}, "notes_on_the_results": {"notes": ["For the interpolation, each force constant, apart from the dipoles' part, which is summed by Ewald's method, is shared among its pair's periodic images, with weights that fall as the seventh power of their distance, and the shares are then adjusted to meet Born and Huang's conditions of rotational invariance and zero stress. That leaves the modes at the superlattice's own wavevectors as they were calculated.", "Calculated apart, the lowest mode is 19 cm⁻¹ at q = (0, 1/8, −1/8), where the interpolation gives 19.", "The zone's boundary is listed only where a wave doubles the cell. The softest mode there has 39% of its kinetic energy on S, 33% on Ga, 18% on O and 10% on P. S moves furthest.", "The dispersion's lines are in the reciprocal axes of the conventional cell, and run from Γ up to the wave that doubles the primitive cell. A point with * is interpolated, which is least sure for the lowest branches, and can make a real mode imaginary, or an imaginary one real. At ζ = 0 the longitudinal modes have their shift for that direction."]}, "run_times": {"this_property": ["r²SCAN single point, 348 runs: from 6 s (6 atoms, 96 k-points) to 31 s (24 atoms, 24 k-points) on 4 vCPUs (AMD EPYC), summing to 81 min.", "r²SCAN single point, 270 runs: from 6 s (30 atoms, 20 k-points) to 20 s (48 atoms, 20 k-points) on 16 vCPUs, summing to 41 min.", "r²SCAN DFPT permittivity and Born charges with their ground state (6 atoms, 100 k-points, further k-points of its own for the field's response): 7 s on 16 vCPUs (AMD EPYC).", "phonopy, phonon spectrum and thermal properties from given force constants, 2 runs (6 atoms): 2 to 3 s each on 4 vCPUs (Intel Xeon).", "phonopy, phonon spectrum and thermal properties from given force constants (6 atoms): 20 s on 1 vCPU (Intel Xeon).", "phonopy, phonon density of states from given force constants (6 atoms): 9 s on 1 vCPU (Intel Xeon).", "phonopy, phonon dispersion from given force constants (6 atoms): 1 s on 1 vCPU (Intel Xeon).", "Together these used 16 vCPU-hours."]}}